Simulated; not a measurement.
{"formula": "TiMo2Se2S4", "space_group": "P3m1", "property": "optical response and colour of a metal", "method": {"name": "r²SCAN+rVV10", "program": "dft", "known_error": "In our tests on 21 metals, its reflectance near 633 nm missed the measured one by 4 percentage points in the median, but by 19 to 28 in copper, TiN and AuAl₂, and in an earlier test by 38 in VN."}, "notes": ["The spectrum is that of independent particles, without local fields or spin–orbit coupling. The free electrons' damping isn't calculated, but taken as 0.1 eV. The transitions between bands are smeared by 0.1 eV, and their lifetimes, which would smooth peaks and dips, are left out.", "A reflectance is a flat surface's at normal incidence, and the colour is that of its mirror reflection in daylight. They and ε are means over polarisations. The film is free-standing and has that mean ε, and the sunlight is AM1.5G. The sphere is far smaller than the wavelength, and a value for a range is a mean over photon energy.", "Local fields would change ε most for light polarised perpendicular to its layers."], "caution": "Some of these results are doubtful; see the notes after them.", "values": {"unscreened_plasma_energy_of_free_electrons_eV": null, "polarisation_of_plasmon_and_onset": "none, as they are those of the mean ε", "lowest_plasmon_eV": null, "interband_onset_eV": 0.41, "reflectance_percent": {"450 nm": 44, "550 nm": 38, "633 nm": 33, "650 nm": 33}, "permittivity_at_633_nm": {"ε1": 13, "ε2": 4.3}, "interband_ε2": {"0.5 eV": 6.7, "0.75 eV": 9.1, "1 eV": 3.3, "1.25 eV": 3.2, "1.5 eV": 5.5, "2 eV": 4.2, "3 eV": 14, "5 eV": 11}, "colour_CIELAB": {"L*": 67, "a*": -2, "b*": -7, "C*": 7}, "sunlight_absorbed_by_an_opaque_piece_percent": 64, "daylight_through_a_10_nm_film_percent": 41, "width_of_hyperbolic_range_eV": 0.0, "absorption_of_a_small_sphere_in_water_um2_per_um3": {"400 to 700 nm": 5.7, "700 to 1350 nm": 2.2}, "mean_interband_ε2_from_800_to_2500_nm": 6.2}, "structure": {"cell": {"a": 3.261, "c": 19.383}, "sites": [["Ti", "1a", 0, 0, 0], ["Mo", "1a", 0, 0, 0.3546], ["Mo", "1b", "1/3", "2/3", 0.6716], ["Se", "1b", "1/3", "2/3", 0.0856], ["Se", "1b", "1/3", "2/3", 0.9144], ["S", "1a", 0, 0, 0.5928], ["S", "1a", 0, 0, 0.7505], ["S", "1b", "1/3", "2/3", 0.2758], ["S", "1b", "1/3", "2/3", 0.4335]], "relaxed_in": "r²SCAN+rVV10", "starting_structure": "a calculated one from the Alexandria database"}, "ground_state": {"method": "r²SCAN+rVV10", "program": "dft", "energy_above_hull_meV_per_atom": 106, "magnetic_order": "none"}, "notes_on_the_results": {"notes": ["In this method it is a semimetal, whose few free carriers depend on how the Fermi level is smeared. Their plasma energy comes out about 0.3 eV (0.4 across c and 0.2 along c), which is too rough to count as a value, and the plasmon gets none either.", "Up to 8 eV, the mean ε₂ of the transitions between bands has local peaks of 15 at 0.6 eV, 6.4 at 1.6 eV, 16 at 2.8 eV and 13 at 4.6 eV. It first reaches 1 at 0.41 eV.", "At 633 nm, depending on the polarisation, it reflects 37% across c and 27% along c, a contrast of 10 points.", "Between 0.5 and 5 eV, a small sphere of it in water absorbs with its most prominent peak at 3.16 eV, where its cross-section for each volume is 16 μm² per μm³ and ε is 3.0 + 12i for the polarisation that absorbs most. By 5 eV that cross-section has risen further, to 39. The sphere's plasmon needs ε₁ near −3.5 and a small ε₂.", "From 4.69 eV to 5.97 eV, ε₁ is negative for one polarisation and positive for another, and that is the widest of several such stretches. But to count as hyperbolic it has to be larger in size than ε₂ in both, and no such range is 0.05 eV wide. Within that stretch it comes nearest at 5.75 eV, where ε is −2.5 + 7.9i across c and 3.8 + 12i along c.", "The remaining notes are on the crystal's structure and ground state.", "The ground state's bands, in r²SCAN+rVV10, touch or overlap only slightly, and that functional can close a real gap."]}, "run_times": {"this_property": ["r²SCAN+rVV10 single point with independent-particle optics (9 atoms, 441 k-points, 115 bands, k·p interpolation between the k-points): 80 s on 4 vCPUs (AMD EPYC)."]}}